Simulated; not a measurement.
{"formula": "La4CoRu3Si4", "space_group": "P-4m2", "property": "orbital make-up of the electronic states", "method": {"name": "r²SCAN, with Löwdin's projections of the states", "program": "our DFT code", "known_error": "In our tests on 61 crystals, our DFT code and VASP agreed within 0.05 eV on a centre and 1 point on a share nine times in ten, but another choice of orbitals often changes a share by 10 to 60% of itself, and typically moves a centre by 0.1 eV, or by 0.3 for an early metal's d and 0.7 for a metal's p."}, "notes": ["Our DFT code projects the states on free atoms' orbitals, made orthogonal by Löwdin's method, and our own script averages over energy, so counts and shares are approximate.", "A shell's centre is the mean energy of the middle 80% of its filled states, over all its element's atoms, and its marks are the means around their 10% and 90% points. Its count includes its share of the bonds, so a formally empty shell has one too.", "Energies are from the Fermi level, and states are counted down to −12 eV, or −17 for La 5d and Si 3p. A shell may have gaps between its marks, so its centre is a mean and needn't be a level. Weight in a distant band can pull a mark far out, and the centre too.", "Densities of states are of both spins, and are converged to about 5%, except beside narrow peaks and in dips. Those at the Fermi level are averaged over about 0.1 eV, so beside a steep edge they take in its tail.", "The rest of the states lies in shells that aren't named, such as most elements' outer s, or in no orbital, as between the atoms. Most metals' empty p shells aren't projected on, so their neighbours' counts and shares take in part of that weight.", "The d shell of La is wide enough to take in part of the neighbours' states, so its weight in the filled states and at the Fermi level can be too high.", "The f shell of La is empty in the free atom, so its count is mixed in from other states, and its weight in the filled states and at the Fermi level depends much on the projection.", "The remaining notes are on the crystal's structure and ground state.", "r²SCAN puts the magnetic metals Cr, Fe and Co too low in energy beside many of their compounds, so one that has been made can seem unstable, most of all where that element is among its competing phases."], "structure": {"cell": {"a": 4.18, "c": 14.554}, "sites": [["La", "2g", 0, 0.5, 0.1552], ["La", "2g", 0, 0.5, 0.6574], ["Co", "1a", 0, 0, 0], ["Ru", "1b", 0.5, 0.5, 0], ["Ru", "1c", 0.5, 0.5, 0.5], ["Ru", "1d", 0, 0, 0.5], ["Si", "2g", 0, 0.5, 0.4187], ["Si", "2g", 0, 0.5, 0.9183]], "relaxed_in": "r²SCAN", "starting_structure": "a calculated one, made by putting other elements into a structure from the Materials Project or the Crystallography Open Database and relaxing it with the learned potential PET-OMat"}, "values": {"filled_shells": {"La 5d": {"electrons_per_atom": 2.3, "centre_eV": -1.96, "lower_mark_eV": -6.3, "upper_mark_eV": -0.2}, "La 4f": {"electrons_per_atom": 0.2, "centre_eV": -1.78, "lower_mark_eV": -4.7, "upper_mark_eV": -0.3}, "Co 3d": {"electrons_per_atom": 7.9, "centre_eV": -1.76, "lower_mark_eV": -3.3, "upper_mark_eV": -0.9}, "Ru 4d": {"electrons_per_atom": 7.4, "centre_eV": -2.61, "lower_mark_eV": -5.0, "upper_mark_eV": -0.9}, "Si 3p": {"electrons_per_atom": 2.8, "centre_eV": -3.04, "lower_mark_eV": -4.8, "upper_mark_eV": -1.0}}, "states_at_the_fermi_level_per_eV_per_atom": 0.64, "mean_states_per_eV_per_atom_in_ranges_from_the_fermi_level": {"−1.5 to 0 eV": 0.92, "−0.3 to 0 eV": 0.64, "0 to 0.3 eV": 0.48, "0 to 1.5 eV": 0.74}, "shares_at_the_fermi_level_percent": {"La 5d": 54, "Ru 4d": 17, "Si 3p": 12, "Co 3d": 4, "La 4f": 4, "the rest": 9}, "states_at_the_fermi_level_per_eV_per_atom_of_its_element": {"La 5d": 1.03, "La 4f": 0.074, "Co 3d": 0.33, "Ru 4d": 0.44, "Si 3p": 0.22}}, "ground_state": {"method": "r²SCAN", "program": "our DFT code", "energy_above_hull_meV_per_atom": 14, "magnetic_order": "none"}, "notes_on_the_results": {"notes": ["Within 1.5 eV of the Fermi level the density of states, per eV and atom and averaged over about 0.1 eV, is highest (1.73) at −1.25 eV. It stays above half of that from −1.93 to −0.98 eV, which reaches beyond those 1.5 eV. Within 1.5 eV of the Fermi level it is lowest (0.31) at +0.40 eV."]}, "run_times": {"this_property": ["Our DFT code, r²SCAN single point with density of states (12 atoms, 243 k-points, 1,280-point k-mesh for the density of states): 46 s on 16 vCPUs (AMD EPYC)."]}}